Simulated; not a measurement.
{"formula": "CaMgNiH4", "space_group": "P2_13", "property": "refractive index and optical absorption", "method": {"name": "r²SCAN by independent particles, moved to HSE06's gap, without excitons, local fields, phonons or spin–orbit coupling", "program": "dft", "known_error": "In our tests on 54 crystals with direct gaps over 1.2 eV, it missed the refractive index measured below the gap by 3% on average, while Abbe numbers were about a quarter too high, and absorption near the edge was often only half the measured."}, "notes": ["The onsets share the error of HSE06's gap. In our tests on eight compounds of Cr, Fe, Co or Ni without moments, HSE06's gap was always wider than the measured one, by 0.5 to 2.3 eV, about as much as it lay above plain r²SCAN's.", "Coordinates of k are in the reciprocal axes of the conventional cell.", "The remaining notes are on the crystal's structure and ground state.", "The gap in r²SCAN is typically 20 to 30% too narrow, by our tests."], "structure": {"cell": {"a": 6.697}, "sites": [["Ca", "4a", 0.3212, 0.3212, 0.3212], ["Mg", "4a", 0.6643, 0.6643, 0.6643], ["Ni", "4a", 0.0461, 0.0461, 0.0461], ["H", "4a", 0.9103, 0.9103, 0.9103], ["H", "12b", 0.0483, 0.561, 0.2407]], "relaxed_in": "r²SCAN", "starting_structure": "a calculated one from the Materials Project"}, "values": {"refractive_index_at_long_wavelengths": 2.41, "electronic_permittivity": 5.83, "refractive_index_at_589_nm": 2.66, "abbe_number": 6.4, "onset_of_direct_absorption_at_1_per_μm_eV": 3.01, "onset_above_band_gap_eV": 0.15, "onset_of_direct_absorption_at_10_per_μm_eV": 3.15, "direct_absorption_at_589_nm_per_μm": 0, "efficiency_of_an_ideal_solar_cell_0.5_μm_thick_by_direct_absorption_percent": 4.3}, "ground_state": {"method": "r²SCAN", "program": "dft", "energy_above_hull_meV_per_atom": 0, "magnetic_order": "none"}, "notes_on_the_results": {"notes": ["Every transition is moved up by 0.74 eV, which makes the least direct gap 2.99 eV, as in HSE06. The band gap in HSE06 is 2.86 eV, and without phonons nothing is absorbed between the two.", "The transition across r²SCAN's least direct gap, at a point near k = (0.27, 0.2, 0), is weak: its Kane energy 2|p|²/m is 0.03 eV, as a mean over polarisations. The first transition at that point whose mean Kane energy is 1 eV or more lies 0.99 eV higher.", "Up to 10 eV, the mean ε₂, smoothed, has peaks of 12 at 3.5 eV and 6.8 at 7.6 eV.", "Sunlight (AM1.5G) offers 2.7 mA/cm² above the band gap of 2.86 eV, of which a film 500 nm thick on a mirror, with no reflection at its front, absorbs 1.8 by direct transitions. With only the radiative loss of a perfect absorber with that gap, a film's efficiency would be 4.3%."]}, "run_times": {"this_property": ["HSE06 single point with band energies (28 atoms, 32 k-points, bands at 3 k-points): 32 s on 16 vCPUs (AMD EPYC).", "r²SCAN single point with independent-particle optics, 2 runs (28 atoms, 54 k-points): 24 s (1 k-point for the optics, 78 empty bands) and 4.8 min (111 empty bands) on 4 vCPUs (AMD EPYC).", "Together these used 29 vCPU-minutes."]}}